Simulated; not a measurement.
{"formula": "RbNbV2O8", "space_group": "Pnma", "property": "refractive index and optical absorption", "method": {"name": "r²SCAN by independent particles, moved to HSE06's gap, without excitons, local fields, phonons or spin–orbit coupling", "program": "dft", "known_error": "In our tests on 54 crystals with direct gaps over 1.2 eV, it missed the refractive index measured below the gap by 3% on average, while Abbe numbers were about a quarter too high, and absorption near the edge was often only half the measured."}, "notes": ["The onsets share the error of HSE06's gap. In our tests on 25 oxides of early transition metals to which it gave 2 to 4 eV, HSE06 missed the measured gap, mostly an edge of absorption, by 0.4 eV on average, and was usually too wide.", "Coordinates of k are in the reciprocal axes of the conventional cell.", "The remaining notes are on the crystal's structure and ground state.", "In a chromate or an alkali metal's vanadate, the gap in r²SCAN can be too wide, as four were by 15 to 23% in our tests."], "structure": {"cell": {"a": 14.878, "b": 5.598, "c": 9.094}, "sites": [["Rb", "4c", 0.1112, 0.25, 0.0565], ["Nb", "4c", 0.1605, 0.25, 0.5028], ["V", "4c", 0.3369, 0.25, 0.2476], ["V", "4c", 0.4388, 0.25, 0.8164], ["O", "4c", 0.0385, 0.25, 0.5858], ["O", "4c", 0.2828, 0.25, 0.4195], ["O", "4c", 0.4437, 0.25, 0.2733], ["O", "4c", 0.4577, 0.25, 0.6411], ["O", "8d", 0.1246, 0.0032, 0.3602], ["O", "8d", 0.1953, 0.0014, 0.6475]], "relaxed_in": "r²SCAN", "starting_structure": "a calculated one from the Materials Project"}, "values": {"refractive_index_at_long_wavelengths": 2.04, "electronic_permittivity": 4.16, "refractive_index_at_589_nm": 2.12, "refractive_index_at_589_nm_by_polarisation": {"along a": 2.12, "along b": 2.11, "along c": 2.13}, "birefringence_at_long_wavelengths": 0.022, "birefringence_at_589_nm": 0.016, "abbe_number": 18, "onset_of_direct_absorption_at_1_per_μm_eV": 4.14, "onset_above_band_gap_eV": 0.14, "onset_of_direct_absorption_at_10_per_μm_eV": 4.24, "direct_absorption_at_589_nm_per_μm": 0, "efficiency_of_an_ideal_solar_cell_0.5_μm_thick_by_direct_absorption_percent": 0.0}, "ground_state": {"method": "r²SCAN", "program": "dft", "energy_above_hull_meV_per_atom": 0, "magnetic_order": "none"}, "notes_on_the_results": {"notes": ["Every transition is moved up by 1.03 eV, which makes the least direct gap 4.01 eV, as in HSE06. That is also its band gap, to within 0.02 eV.", "The transition across r²SCAN's least direct gap, at a point near k = (0, 0.26, 0.07), is forbidden or nearly so: its Kane energy 2|p|²/m is under 0.01 eV. The first transition at that point whose mean Kane energy is 1 eV or more lies 1.16 eV higher.", "Some polarisation reaches 1 per μm at 4.11 eV, and at 4.19 eV all of them do, a spread of 0.08 eV. By axis, it is first reached at 4.19 eV along a, 4.13 eV along b and 4.11 eV along c.", "Up to 11 eV, the mean ε₂, smoothed by 0.1 eV, has a peak of 7.0 at 5.6 eV."]}, "run_times": {"this_property": ["HSE06 single point with band energies (48 atoms, 18 k-points, bands at 8 k-points): 63 s on 32 vCPUs (AMD EPYC).", "r²SCAN single point with independent-particle optics (48 atoms, 30 k-points, 407 bands, k·p interpolation between the k-points): 85 s on 16 vCPUs (AMD EPYC).", "r²SCAN single point with independent-particle optics (48 atoms, 30 k-points, 1 k-point for the optics, 138 empty bands): 45 s on 16 vCPUs (AMD EPYC).", "Together these used 68 vCPU-minutes."]}}